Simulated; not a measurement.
{"formula": "RbCuFe2Br8", "space_group": "C2/m", "property": "magnetic ground state among collinear orders", "method": {"name": "r²SCAN+U+rVV10 (U = 2.5 eV on Fe)", "program": "dft", "known_error": "On oxides and halides with a U in our tests, it told rightly whether a magnet has a net moment or is an antiferromagnet in 158 of 184, missed measured ordered moments by 0.3 μB on average, and gave an order to 10 of 11 that really have none. Its competing phases and elements may have used any of our builds. Put on one zero, their energies agreed within 0.13 meV per atom in nine of ten, but about one magnetic run in fifty ended in another state."}, "notes": ["The moments are spins alone, and a site's is that within a sphere whose radius is about 0.4 of its atom's shortest bond.", "A label such as Br1 counts that element's sites, in the structure's order.", "r²SCAN binds monovalent Cu in halides too weakly against divalent Cu and the metal, by 0.3 to 0.5 eV for each Cu atom in our tests against measurement. So it makes the real CuCl, CuBr and CuI unstable, and halides with less Cu too stable.", "In our tests on five chlorides and bromides, the gap in r²SCAN with a U was up to 1.5 eV too narrow."], "caution": "Some of these results are doubtful; see the notes after them.", "structure": {"cell": {"a": 10.574, "b": 7.488, "c": 9.572, "beta": 99.79}, "sites": [["Rb", "2a", 0, 0, 0], ["Cu", "2c", 0, 0, 0.5], ["Fe", "4i", 0.3929, 0, 0.7112], ["Br", "4i", 0.2385, 0, 0.5019], ["Br", "4i", 0.3177, 0, 0.9288], ["Br", "8j", 0.0294, 0.2486, 0.7042]], "relaxed_in": "r²SCAN+U+rVV10 (U = 2.5 eV on Fe)", "starting_structure": "a calculated one from the Alexandria database"}, "values": {"magnetic_order": "antiferromagnetic", "kind_of_order_is_decided_in_this_method": true, "net_moment_μB_per_formula_unit": 0.0, "site_moments_μB": {"Cu": [0.09, -0.09], "Fe": [3.84, -3.84], "Br1": [0.1, -0.1], "Br2": [0.11, -0.11], "Br3": [0.12, -0.12]}, "list_of_orders": [{"order": "the ground state's order (spins opposed in none of the Fe–Fe pairs at 4.96 Å, none at 5.61 Å and all at 5.94 Å)", "energy_meV_per_magnetic_atom": -12.8}, {"order": "spins opposed in none of the Fe–Fe pairs at 4.96 Å, all at 5.61 Å and all at 5.94 Å", "energy_meV_per_magnetic_atom": -11.5}, {"order": "spins opposed in all of the Fe–Fe pairs at 4.96 Å, none at 5.61 Å and half at 5.94 Å", "energy_meV_per_magnetic_atom": -10.7}, {"order": "spins opposed in none of the Fe–Fe pairs at 4.96 Å, none at 5.61 Å and half at 5.94 Å", "energy_meV_per_magnetic_atom": -10.4}, {"order": "parallel spins", "energy_meV_per_magnetic_atom": 0}]}, "ground_state": {"method": "r²SCAN+U+rVV10", "program": "dft", "energy_above_hull_meV_per_atom": 76}, "notes_on_the_results": {"notes": ["By their coarse meshes of k-points, the list's energies can be several meV off.", "Spins are parallel out to 5.61 Å, and opposed in all of the Fe–Fe pairs at 5.94 Å and in all at 6.48 Å. The spins form alternating (010) layers, 3.7 Å apart.", "This is the lowest state found from 13 collinear starts. The list's distances and energies, per Fe, are from rougher runs with fewer k-points, on the structure relaxed from parallel spins. With the full k-points, and relaxed only where that promised a gain, this state lies 12.8 meV per Fe below parallel spins. Relaxing this order promised next to no gain, so its structure is the one to which the parallel start relaxed. The list leaves out further states, from −10.1 up."]}}